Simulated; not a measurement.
{"formula": "BaIrF6", "space_group": "R-3", "property": "electronic permittivity and Born charges", "method": {"name": "HSE06 perturbation theory, with the ions held, on the structure from r²SCAN, in its magnetic order and averaged over that order's domains", "program": "dft", "known_error": "In our tests of HSE06 on 15 magnetic insulators, beside four in which it gave no value or didn't finish, the electronic permittivity was typically 6% from the measured one, and no crystal's mean error was much over 10%, except in two compounds of Eu, whose values were 20 and 51% too high, but no tested crystal had a moment on a 4d or 5d metal."}, "notes": ["The indices and the reflectance, at normal incidence, hold well below the gap and above the vibrations, and the polarisability is by Clausius and Mossotti's relation. A single permittivity is a mean over directions, and the single index and the reflectance follow from the mean electronic permittivity. The principal indices are listed lowest first, and the birefringence is their spread.", "Tensors have x along a and y in the plane of a and b, and a Born tensor is that of the atom at its site's listed position, with a row for each direction of the field.", "The structure's stability wasn't tested in HSE06.", "The values leave out spin–orbit coupling.", "The remaining notes are on the crystal's structure and ground state.", "With spin–orbit coupling a gap in r²SCAN is usually too narrow, so it needn't be nearer the real one than the gap without.", "The magnetic orders were compared without spin–orbit coupling, which is strong on Ir, and can change which is lowest.", "r²SCAN can choose the wrong magnetic order, or give one to a crystal that really has none."], "caution": "Some of these results are doubtful; see the notes after them.", "values": {"electronic_permittivity": 2.6, "refractive_index": 1.61, "principal_refractive_indices": [1.591, 1.591, 1.652], "birefringence": 0.062, "reflectance_below_the_gap": 0.055, "electronic_polarisability_Å3_per_formula_unit": 9.49, "electronic_permittivity_tensor": [[2.53, 0, 0], [0, 2.53, 0], [0, 0, 2.73]], "born_charges_e": [{"site": "Ba", "mean": 2.85, "tensor": [[2.8, -0.11, 0], [0.11, 2.8, 0], [0, 0, 2.96]]}, {"site": "Ir", "mean": 3.53, "tensor": [[3.29, 0.12, 0], [-0.12, 3.29, 0], [0, 0, 4.02]]}, {"site": "F", "mean": -1.06, "tensor": [[-0.53, 0.14, 0.14], [0.15, -1.5, -0.57], [0.1, -0.57, -1.16]]}]}, "structure": {"cell": {"a": 7.387, "c": 7.267}, "sites": [["Ba", "3a", 0, 0, 0], ["Ir", "3b", 0, 0, 0.5], ["F", "18f", 0.068, 0.2318, 0.6664]], "relaxed_in": "r²SCAN", "starting_structure": "a measured one from the Crystallography Open Database"}, "ground_state": {"method": "r²SCAN", "program": "dft", "energy_above_hull_meV_per_atom": 0, "magnetic_order": "ferromagnetic", "kind_of_order_is_decided_in_this_method": false}, "notes_on_the_results": {"notes": ["Where the gap without exact exchange is narrow or closed, as it is here, HSE06's electronic permittivity can be far off.", "The remaining notes are on the crystal's structure and ground state.", "Learned potentials relaxed some other structures of this formula and put them higher, and DFT didn't calculate them, so one may still be lower.", "The magnetic order is undecided, since the lowest states are too close to rank with confidence.", "A distortion to a lower symmetry strains the crystal by up to 2.4% and shifts atoms by up to 0.02 Å, which is averaged out in the structure that is given.", "Without a U, the gap in r²SCAN of a compound with moments on an open d shell can be several times too narrow."]}, "run_times": {"this_property": ["HSE06 single point (8 atoms, 75 k-points, spin-polarised): 24 s on 16 vCPUs (AMD EPYC).", "HSE06 DFPT permittivity and Born charges with their ground state (8 atoms, 75 k-points, spin-polarised): 9.2 min on 16 vCPUs (AMD EPYC).", "Together these used 2.6 vCPU-hours."]}}